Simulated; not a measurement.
{"formula": "YWN3", "space_group": "P2_1/m", "property": "point defect", "of": {"defect": "W on N's site", "site": ["N", "2e", 0.0728, 0.25, 0.6539]}, "method": {"name": "HSE06 supercell at one k-point, with the atoms held where r²SCAN left them after a search in PBEsol, and corrected for its size", "program": "VASP 6.6.1, with our DFT code for the band gap and the permittivities, and pydefect 0.10.1 for the correction"}, "notes": ["A shallow level's depth isn't the hybrid's own, since the model takes its mass and permittivity from the study in r²SCAN.", "The remaining notes are on the crystal's structure and ground state.", "The gap in r²SCAN is typically 20 to 30% too narrow, by our tests."], "caution": "Some of these results are doubtful; see the notes after them.", "values": {"host_band_gap_eV": 2.39, "stable_charges": [2, 1, 0], "further_charges_may_be_stable": true, "transition_levels": [{"charges": "+2/+1", "above_valence_band_eV": 1.98, "below_conduction_band_eV": 0.41}, {"charges": "+1/0", "above_valence_band_eV": 2.36, "below_conduction_band_eV": 0.03, "kind": "shallow donor"}]}, "structure": {"cell": {"a": 5.714, "b": 3.633, "c": 7.924, "beta": 108.28}, "sites": [["Y", "2e", 0.2015, 0.25, 0.3998], ["W", "2e", 0.3847, 0.25, 0.8197], ["N", "2e", 0.0728, 0.25, 0.6539], ["N", "2e", 0.5612, 0.25, 0.6637], ["N", "2e", 0.6324, 0.25, 0.0904]], "relaxed_in": "r²SCAN", "starting_structure": "a calculated one from the Materials Project"}, "ground_state": {"method": "r²SCAN", "program": "our DFT code", "energy_above_hull_meV_per_atom": 36, "magnetic_order": "none"}, "notes_on_the_results": {"notes": ["Charges from +2 to −1 were calculated, in a supercell of 80 atoms whose images lie 10.9 Å apart. There, at one mean-value k-point, away from Γ, VASP relaxed 19 defect structures with PBEsol, and then, with r²SCAN, the best at each charge that the defect held. A relaxation stops, often at its first step in the second functional, once it is predicted to gain under 4 meV more in the first or 8 meV in the second, and that gain is counted. One that runs out of steps may have up to 50 meV left. The size correction (after Kumagai and Oba) uses a static permittivity of 13 to 24 by axis. Of two sites it is on the one that is lowest at a charge of +1, by 0.68 eV in PBEsol. Its other charges were started only there, and on another site its levels may differ.", "VASP then ran HSE06 on four of the defect's structures and on the perfect cell, with the atoms held. Those are the states that were stable in r²SCAN or might become so, with any other spin that lay lowest in PBEsol but that neither of the two could hold, and the hybrid hasn't tested any other charge. The valence-band top is the perfect cell's highest level, moved by r²SCAN's step from its k-point to the true top, and the gap of 2.4 eV is HSE06's by our DFT code. These values leave out spin–orbit coupling, which hardly changes the ground state's gap.", "As the Fermi level rises through the gap, the defect's charge seems to go from +2 to +1, then 0. (+2/+1) lies 1.98 eV above the valence-band top and 0.41 eV below the conduction-band bottom. (+1/0) is shallow: no deeper state of its electron was found, and a hydrogen-like model with a calculated band mass of 0.62 free-electron masses binds it by roughly 0.025 eV. No negative state was found to be stable in the gap (though the crossing (+1/−1) lies only 0.03 eV inside the conduction band).", "Counting from the valence-band top, the study from r²SCAN's energies, in the same gap, has (+2/+1) at 1.79 eV; (+1/0) shallow, about 0.025 eV from the conduction-band bottom by a hydrogen-like model.", "At a charge of +1, it has 1 N at 1.89 Å, where N had 1 W at 1.85 Å and 3 Y at 2.35 Å (of which 3 Y are now 2.78 to 4.96 Å away and 1 W is now 2.46 Å away), and lies 2.4 Å off the site, and one N atom has moved 1.0 Å off its site. At a charge of +2, with one unpaired electron and 51% of the atoms' spin on three W, it has 3 N at 1.97 to 2.05 Å, where N had 1 W at 1.85 Å and 3 Y at 2.35 Å (of which 3 Y are now 2.83 to 3.34 Å away and 1 W is now 2.47 Å away), and lies 1.6 Å off the site, and one Y atom has moved 2.0 Å away from the defect's site.", "It didn't settle on every site, so a lower one may have been missed. Where W has a partly filled d or f shell, its levels are less sure, since its structures and spins come from semilocal functionals, and a hybrid too can misplace such a shell.", "At a charge of +1 it has moved so far that it is really an interstitial beside a vacancy. Only the nearest neighbours are listed, so longer bonds may be left out.", "The study in r²SCAN has these doubts, which the hybrid hasn't tested. A separate search, for the crystal's doping limits, found this defect lower, with a formation energy at the valence-band top of 6.41 eV at a charge of −1 and 8.60 eV at −2, though perhaps on another site. So a stable charge or a level may be missing or wrong here.", "The remaining notes are on the crystal's structure and ground state.", "The crystal lies 36 meV per atom above another structure of this formula, one from our own calculations in space group Pnma."], "on_the_method": {"known_error": "This sort of defect wasn't checked systematically, but donors' levels deeper than 0.1 eV were 0.3 eV from measured ones on average, and anion vacancies' 0.5 eV."}}, "run_times": {"this_property": ["Our DFT code, r²SCAN single point (10 atoms, 60 k-points): 7 s on 4 vCPUs (AMD EPYC).", "Our DFT code, HSE06 single point with band energies (10 atoms, 60 k-points, bands at 1 k-point): 62 s on 16 vCPUs (AMD EPYC).", "Our DFT code, r²SCAN single point with band energies (10 atoms, 120 k-points, bands at 4 k-points): 9 s on 4 vCPUs (AMD EPYC).", "Our DFT code, r²SCAN DFPT Γ-point phonons, permittivity and Born charges with their ground state (10 atoms, 96 k-points, further k-points of its own for the field's response): 36 s on 16 vCPUs (AMD EPYC).", "pydefect, finite-size charge corrections, 22 runs: 2 to 4 s each on 4 vCPUs, summing to 60 s.", "Its runs, timed or not, include those on the perfect crystal, and the semilocal search for the defect's structures."]}}